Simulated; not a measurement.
{"property": "binding energies and charge levels of a defect pair", "host": "silicon", "formula": "Si", "space_group": "Fd-3m", "defect": "Bi on a site of Si next to In on a site of Si", "symbol": "Bi_Si–In_Si", "method": "The defects' values and the gaps are calculated by DFT, and not measured. The main ones are the hybrid HSE06's, with r²SCAN's beside them where those were obtained. The program is the DFT code, a plane-wave PAW code, at 420 eV, with one mean-value k-point in each supercell. In every functional the cell is held at r²SCAN's lattice, and the host's sites and the distances between them are r²SCAN's. At each charge r²SCAN relaxed many starts in the small cell (sites, bonds made or broken, spins and random moves), and the best of those in the main cell. HSE06 then relaxed the best few at the charges that might be stable, with further starts where a carrier might settle on one atom. In the main cell the lowest states' energies add r²SCAN's change from that k-point to a 2×2×2 mesh. Charged cells have Kumagai and Oba's correction (Phys. Rev. B 89, 195205), by our own code, with the static permittivity. Band edges are the perfect crystal's in the same functional, a hybrid's from a coarse mesh plus r²SCAN's change to a fine one, and they aren't shifted to the measured gap. As a check of the size, r²SCAN's lowest structures were relaxed again in the large cell. There is no spin–orbit coupling, dispersion term or vibrational energy. Each run's spin is collinear and fixed. Open shells with no net spin were tried only on dangling bonds in a covalent crystal, or where some moments had turned over by themselves. Holes on separate anions were mostly tried only with parallel spins, so their net spin is undecided.", "known_error": "Against 60 measured levels of pairs, most of them in Si and none a deep one in an oxide, this method's HSE06 missed by 0.09 eV on average and by at most 0.42, so close levels or spins may be in the wrong order, and 14 of the 60 came out metastable or at or beyond a band's edge. Against 18 measured binding energies HSE06 missed by 0.21 eV on average and by at most 0.74, nearly always binding too strongly. Other functionals' values weren't checked against measurements. Levels in wide-gap oxides and nitrides are probably less sure, since they move with the share of exact exchange. The large cell moved about 95% of r²SCAN's levels and bindings by 0.09 eV or less, though it tends to move a layered host's further. Searching 61 defects again, with three times the random moves, found a lower state in HSE06 for 5 of them, by 0.2 to 0.5 eV, and at 7 of 183 stable charges.", "definitions": "The two parts are nearest neighbours of their kinds of site, and an interstitial lies beside its partner or on an atom beside it. A binding energy is the separate parts' energy less the pair's, so it's positive where they attract. At a fixed charge the parts share it in the cheapest way that their counted states allow, which may leave a hole (h⁺) or an electron (e⁻) to the crystal. At a given Fermi level each has its own stable charge, and electrons come and go at that level. A neutral defect is the lowest of its neutral state and its charged ones with their carriers given to the crystal, at the band's edge or self-trapped. Each charge has the lowest sites, shape and spin that were found for it, so a level may join states on unlike sites. Levels are thermodynamic. Stable charges, structures and unlabelled values are HSE06's. A level at or just beyond an edge is of a localised state, and may lie inside the real gap, above all where HSE06's is too narrow. Another functional's values are for the same charges, from its own valence band, and may lie outside its own gap. They're left out where no such state was obtained in it, or its lowest isn't counted. A state isn't counted if a carrier has over 30% of its weight spread on the far half of the atoms, so shallow, hydrogen-like levels are missing, and such a donor or acceptor shows as charged across the gap. Nor is one in which the host breaks down at an extreme charge, by joining its anions with more holes than the parts bring or by further atoms leaving their sites, though most that have a milder charge's shape do count, as do most pairs with v_O at +2. Such states weren't searched in full. A state's energy is its cell's less the perfect cell's, with its electrons exchanged at the valence band's top and no reservoir for its atoms. Its nearest atoms are in Å from its middle. An atom's moment is the spin in its share of the cell, which can be a neighbour's dangling bond's. A small v is a vacancy.", "notes_with_values_in_HSE06_unless_they_name_another_method": [], "band_gap_eV": {"HSE06": 1.14, "r2SCAN": 0.77}, "binding_energies": {"at_fixed_charge": [{"reaction": "Bi_Si(+1) + In_Si(-1) → Bi_Si–In_Si(0)", "binding_eV": {"HSE06": 0.61, "r2SCAN": 0.6, "r2SCAN_in_the_large_cell": 0.61}}], "by_fermi_level_in_HSE06": [{"fermi_level": "the valence band's top", "reaction": "Bi_Si(+1) + In_Si(0) + e⁻ → Bi_Si–In_Si(0)", "binding_eV": {"HSE06": 0.48}}, {"fermi_level": "mid-gap", "reaction": "Bi_Si(+1) + In_Si(-1) → Bi_Si–In_Si(0)", "binding_eV": {"HSE06": 0.61}}, {"fermi_level": "the conduction band's bottom", "reaction": "Bi_Si(0) + In_Si(-1) → Bi_Si–In_Si(0) + e⁻", "binding_eV": {"HSE06": 0.57}}], "between_neutral_defects_in_HSE06": {"binding_eV": {"HSE06": 1.58}, "with_their_carriers_in_the_crystal": []}, "further_apart_in_r2SCAN": {"charge": 0, "about": "Some pairings beyond nearest neighbours, on the nearest pair's kinds of site, each relaxed once at its spin, with no search. A negative energy means that it's bound more strongly.", "pairings": [{"sites_apart_Å": 3.85, "energy_above_the_nearest_pair_eV": {"r2SCAN": 0.34}}, {"sites_apart_Å": 4.52, "energy_above_the_nearest_pair_eV": {"r2SCAN": 0.3}}, {"sites_apart_Å": 5.45, "energy_above_the_nearest_pair_eV": {"r2SCAN": 0.38}}]}}, "stable_charges_in_HSE06": [0], "charge_transition_levels": [], "parts_alone": {"Bi_Si": {"stable_charges_in_HSE06": [1, 0], "charge_transition_levels": [{"transition": "(+1/0)", "above_valence_band_eV": {"HSE06": 1.1}, "below_conduction_band_in_HSE06_eV": 0.04}]}, "In_Si": {"stable_charges_in_HSE06": [0, -1], "charge_transition_levels": [{"transition": "(0/-1)", "above_valence_band_eV": {"HSE06": 0.14}, "below_conduction_band_in_HSE06_eV": 1.01}]}}, "states": [{"method": "HSE06, with r²SCAN's change to the finer mesh in its energy", "charge": 0, "stable_for_fermi_levels_eV": [0.0, 1.14], "net_spin_μB": 0, "structure": "One Bi lies on a 4-fold site of Si, with 3 Si at 2.60 Å and 1 In at 2.80 Å. One In lies 0.42 Å from a 4-fold site of Si, with 3 Si at 2.49 Å and 1 Bi at 2.80 Å. Those two atoms are 2.80 Å apart.", "energy_eV": {"HSE06": -16727.263}, "of_which_Kumagai_Oba_correction_eV": 0, "nearest_atoms": ["Bi -0.81 0.80 0.81", "In 0.81 -0.80 -0.81", "Si 2.07 -2.07 0.93", "Si -0.93 -2.07 -2.07", "Si 2.07 0.94 -2.07", "Si 0.69 2.31 2.31", "Si -2.31 2.31 -0.69", "Si -2.31 -0.69 2.31"]}], "search": {"charges_tried": [-2, -1, 0, 1, 2], "r2SCAN_relaxations_in_the_small_cell": 196, "r2SCAN_relaxations_in_the_main_cell": 5, "HSE06_relaxations": 1}, "host_crystal": {"lattice": "relaxed in r²SCAN", "primitive_cell_Å": ["0.0000 2.7221 -2.7221", "-2.7221 -2.7221 0.0000", "0.0000 2.7221 2.7221"], "atoms_Å": ["Si -2.0415 0.6805 -2.0416", "Si -0.6805 2.0416 2.0416"], "static_permittivity_in_r2SCAN_xx_yy_zz": [11.7, 11.7, 11.7], "supercells": {"small": {"atoms": 64, "nearest_image_Å": 10.9}, "main": {"atoms": 216, "nearest_image_Å": 16.3, "matrix": [[-3, -6, -3], [-3, 0, 3], [-3, 0, -3]], "k_point": [0.23, -0.23, -0.25]}, "large": {"atoms": 512, "nearest_image_Å": 21.8}}}, "run_times": ["search of many r²SCAN relaxations, four at a time, in the small cell, 9 runs (64 atoms): 447 to 871 s each on 16 vCPUs (AMD EPYC).", "r²SCAN relaxation, in the main cell, 9 runs: 70 to 240 s each on 8 vCPUs (AMD EPYC).", "HSE06 band edges, in the primitive cell (2 atoms): 7 s on 32 vCPUs (AMD EPYC).", "r²SCAN band edges, in the primitive cell, 2 runs (2 atoms): 6 to 14 s each on 32 vCPUs (AMD EPYC).", "HSE06 relaxation, in the main cell, 2 runs: 7 to 9 s each on one H100.", "r²SCAN single point, in the main cell on 2×2×2 k-points, 6 runs: 87 to 137 s each on 16 vCPUs (AMD EPYC).", "r²SCAN single point, in the main cell: 67 s on 8 vCPUs (AMD EPYC).", "r²SCAN relaxation, in the large cell: 113 s on 32 vCPUs (AMD EPYC).", "r²SCAN relaxation, in the large cell: 9 s on one H100."]}